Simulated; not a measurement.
{"material": "amorphous Hf₅₆Zr₄₄ oxide", "nominal_atomic_percent": {"Hf": 18.67, "O": 66.67, "Zr": 14.67}, "how_its_cells_were_made": "The learned potential PET-MAD-S 1.6 cooled 6 melts of about 102 atoms (starting temperature 4000 to 4400 K) at 89 to 98 K/ps, with its pressure corrected to DFT's, to 45% of their starting temperature, and then to 300 K in a few ps. VASP, in r²SCAN+rVV10 without spin, then relaxed each glass's atoms and volume at 0 K. Springs kept the hot anions from pairing. So fast a quench leaves more disorder than a real glass has, and the composition may really crystallise or unmix.", "cells": 6, "density": {"method": "The volume that VASP's r²SCAN+rVV10 gave after the learned potential's quench.", "known_error": "It was 4% from the measured density (root mean square) in 45 oxide glasses and dense films.", "g_per_cm3": 7.72}, "thermal_conductivity": {"method": "Calculated by the harmonic theory of Allen and Feldman, in r²SCAN+rVV10 without spin, by our plane-wave PAW DFT code. That relaxed each cell's atoms again at its volume, to 0.003 eV/Å, and found its force constants by perturbation theory, at 500 eV and Γ. They were interpolated to 4×4×4 wavevectors, with the long-ranged forces of the Born charges. A mode's diffusivity sums its couplings to the others by the heat flux, and we gave that sum's delta function a Gaussian's standard deviation of 1.1 meV, which is four spacings of the lower half of the modes. The modes have Bose–Einstein statistics, and the structure is frozen at every temperature. Anharmonicity, the long free paths of sound waves, any electrons' heat and a film's interfaces are left out.", "known_error": "It usually reads low, and it failed its check on films. For about 55 bulk oxide glasses at room temperature, it gave a median 0.8 of the measured value, and 0.65 to 1.1 for eight in ten. About a quarter of those were measured as diffusivities, which we multiplied by our own heat capacities. For 19 oxide and nitride films the median was 0.8 too, but that range was 0.5 to 1.6, and it predicted the changes between one laboratory's films no better than assuming none. In–Zn and In–Ga–Zn oxides read 0.45 to 0.75, and no oxide of Hf or Zr could be checked. Other temperatures are nearly unchecked, and the cold values can be much lower still, as Si₃N₄'s was at 100 K.", "numerical_tests": "In tests on three to fourteen oxide cells each, other k-points, a higher cutoff or HSE06 moved the value at 300 K by under 2%. Twice the atoms moved Al₂O₃'s by 2%, and SiO₂'s by −1 ± 8%. VASP's force constants, with our own sum, agreed within 3% in two cells.", "cautions": ["Some of these results are doubtful; see the notes after them."], "at_300_k_w_per_m_k": 0.899, "its_standard_error_over_the_cells": 0.007, "by_cell_at_300_k_w_per_m_k": {"1": 0.925, "2": 0.911, "3": 0.895, "4": 0.878, "5": 0.884, "6": 0.902}, "thermal_diffusivity_at_300_k_mm2_per_s": 0.353, "by_temperature_w_per_m_k": {"100 K": 0.427, "150 K": 0.604, "200 K": 0.737, "250 K": 0.832, "300 K": 0.899, "400 K": 0.983, "500 K": 1.03, "600 K": 1.06}, "notes_on_the_results": {"cautions": ["In cell 4, some interpolated modes away from Γ are imaginary, and are left out."]}}, "minimum_thermal_conductivity": {"method": "Cahill and Pohl's formula, for comparison, with the speeds of sound from Voigt's averages of VASP's r²SCAN+rVV10 elastic constants. For those a learned potential proposed how the ions follow a strain.", "known_error": "For about 75 oxides and nitrides, the value at 300 K was a median 1.0 times the measured one, and 0.7 to 1.6 for eight in ten. Such cells' Young's moduli average about a fifth under the measured ones, so the speeds are probably a tenth low.", "longitudinal_and_transverse_speeds_km_per_s": [5.08, 2.72], "at_300_k_w_per_m_k": 0.98, "at_high_temperature_w_per_m_k": 1.1}, "thermodynamics": {"method": "Our harmonic sums over the same r²SCAN+rVV10 modes of our DFT code, at constant volume.", "known_error": "They weren't checked against measurements. They leave out anharmonicity, expansion, the glass transition and the configurational entropy.", "heat_capacity_j_per_g_k": {"100 K": 0.133, "150 K": 0.204, "200 K": 0.259, "250 K": 0.3, "300 K": 0.33, "400 K": 0.368, "500 K": 0.389, "600 K": 0.402}, "vibrational_entropy_at_300_k_j_per_k_and_mole_of_atoms": 19.6, "zero_point_energy_mev_per_atom": 67.9}, "vibrations": {"method": "Our sums over the same harmonic r²SCAN+rVV10 modes and Allen–Feldman diffusivities of our DFT code, with the cells pooled. A participation ratio is 1 where all atoms share a mode's energy equally.", "known_error": "They weren't checked against measurements. In four cells of various glasses, VASP's wavenumbers agreed within about 5 cm⁻¹ (root mean square). So small a cell describes the lowest band poorly, and overstates a localised mode's participation ratio.", "columns": ["per cent of the modes", "their mean diffusivity in mm²/s", "per cent of the conductivity at 300 K", "their mean participation ratio at Γ", "per cent of the infrared intensity at Γ, by the Born charges of every cell"], "by_wavenumber_per_cm": {"0 to 50": [1.5, 0.987, 5.4, 0.15, 0.2], "50 to 100": [6.8, 0.498, 12.6, 0.22, 0.7], "100 to 150": [9.5, 0.406, 14.1, 0.26, 1.5], "150 to 200": [8.8, 0.38, 11.8, 0.34, 2.9], "200 to 250": [8.6, 0.308, 9.0, 0.38, 7.0], "250 to 300": [8.2, 0.299, 8.0, 0.39, 13.5], "300 to 350": [7.2, 0.305, 6.7, 0.4, 14.3], "350 to 400": [7.4, 0.33, 7.0, 0.38, 16.4], "400 to 450": [7.2, 0.335, 6.5, 0.37, 12.4], "450 to 500": [7.2, 0.319, 5.7, 0.34, 10.0], "500 to 550": [6.6, 0.29, 4.4, 0.32, 7.2], "550 to 600": [5.9, 0.276, 3.4, 0.3, 5.9], "600 to 650": [3.8, 0.264, 1.9, 0.27, 3.2], "650 to 700": [3.3, 0.285, 1.6, 0.29, 1.7], "700 to 750": [3.8, 0.245, 1.4, 0.25, 1.4], "750 to 800": [2.8, 0.165, 0.6, 0.15, 1.1], "800 to 850": [0.9, 0.058, 0.1, 0.06, 0.4], "850 to 900": [0.2, 0.016, 0.0, 0.02, 0.1], "900 to 950": [0.1, 0.077, 0.0, 0.02, 0.2]}}, "dielectric_response": {"method": "Perturbation theory in r²SCAN+rVV10 by our DFT code, on a shifted 2×2×2 mesh, with the ions' part from the harmonic modes at Γ. One soft mode can dominate that part in a cell, so these are medians over every cell.", "known_error": "These weren't themselves checked against measurements. In 356 oxide cells both constants were a median 2% above those of a method in VASP, whose static constant erred by about 25% against measured oxides. That one was 1.6 to 1.8 times too high for five of nine films with much La or Zr, and only 0.4 to 0.6 of the four highest measured constants, those of Nb₂O₅, SrTa₂O₆, LaLuO₃ and a bismuth borate.", "electronic_dielectric_constant": 4.54, "static_dielectric_constant": 23.8, "mean_born_charges_e": {"Hf": 5.04, "O": -2.54, "Zr": 5.14}}, "run_times": ["r²SCAN+rVV10 relaxation, perturbation theory with a field and Allen–Feldman sums in our DFT code, 6 runs (102 atoms): 628 to 853 s each on 16 vCPUs (AMD EPYC)."]}